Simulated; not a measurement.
{"formula": "Ca2MnReO6", "space_group": "P2_1/c", "property": "orbital make-up of the electronic states", "method": {"name": "r²SCAN+U (U = 1.7 eV on Mn), with Löwdin's projections of the states", "program": "our DFT code", "known_error": "In our tests on eleven compounds of Cr to Ni, VASP's U, which acts on other orbitals than our DFT code's, gave the d states 1 to 9 points more of the valence edge, in one made the lowest empty state another band's, and moved the d states' centre up by up to 0.4 eV and the anion's p down by up to 0.6 in the five where those were compared, while another choice of orbitals often changes a share by 10 to 60% of itself."}, "notes": ["Our DFT code projects the states on free atoms' orbitals, made orthogonal by Löwdin's method, and our own script averages over energy, so counts and shares are approximate.", "A shell's centre is the mean energy of the middle 80% of its filled states, over all its element's atoms, and its marks are the means around their 10% and 90% points. Its count includes its share of the bonds, so a formally empty shell has one too.", "What a shell has below the lowest energy that is counted, as in the 2s bands of N, O and F, is left out, so its count can be short.", "Energies are from the Fermi level, and states are counted down to −12 eV. A shell may have gaps between its marks, so its centre is a mean and needn't be a level. Weight in a distant band can pull a mark far out, and the centre too.", "The U lowers the filled states of the shell that it acts on and raises the empty ones, so these figures depend on its size.", "Densities of states are of both spins, and are converged to about 5%, except beside narrow peaks and in dips. Those at the Fermi level are averaged over about 0.1 eV, so beside a steep edge they take in its tail.", "The rest of the states lies in shells that aren't named, such as most elements' outer s, or in no orbital, as between the atoms. Most metals' empty p shells aren't projected on, so their neighbours' counts and shares take in part of that weight.", "The empty d shell of Ca is projected on for the shares, and not for the counts.", "The d shell of Ca is wide enough to take in part of the neighbours' states, so its weight at the Fermi level can be too high.", "These states are calculated without spin–orbit coupling, which would split Re 5d.", "The remaining notes are on the crystal's structure and ground state.", "The magnetic orders were compared without spin–orbit coupling, which is strong on Re, and can change which is lowest.", "r²SCAN+U can choose the wrong magnetic order, or give one to a crystal that really has none."], "caution": "The crystal's structure or ground state is in some doubt; see the notes after the results.", "values": {"filled_shells": {"Mn 3d": {"electrons_per_atom": 5.2, "centre_eV": -3.45, "lower_mark_eV": -6.1, "upper_mark_eV": -1.2}, "Re 5d": {"electrons_per_atom": 4.1, "centre_eV": -6.23, "lower_mark_eV": -7.7, "upper_mark_eV": -0.8}, "O 2p": {"electrons_per_atom": 5.1, "centre_eV": -4.69, "lower_mark_eV": -7.2, "upper_mark_eV": -2.8}}, "states_at_the_fermi_level_per_eV_per_atom": 0.065, "mean_states_per_eV_per_atom_in_ranges_from_the_fermi_level": {"−1.5 to 0 eV": 0.17, "−0.3 to 0 eV": 0.22, "0 to 0.3 eV": 0.13, "0 to 1.5 eV": 0.33}, "shares_at_the_fermi_level_percent": {"Re 5d": 56, "O 2p": 35, "Mn 3d": 3, "Ca 3d": 3, "the rest": 3}, "states_at_the_fermi_level_per_eV_per_atom_of_its_element": {"Ca 3d": 0.01, "Mn 3d": 0.022, "Re 5d": 0.36, "O 2p": 0.037}}, "structure": {"cell": {"a": 5.428, "b": 5.632, "c": 9.424, "beta": 124.38}, "sites": [["Ca", "4e", 0.2318, 0.0595, 0.7444], ["Mn", "2a", 0, 0, 0], ["Re", "2d", 0.5, 0, 0.5], ["O", "4e", 0.1596, 0.1872, 0.4519], ["O", "4e", 0.2741, 0.7207, 0.4467], ["O", "4e", 0.3585, 0.0349, 0.2602]], "relaxed_in": "r²SCAN+U (U = 1.7 eV on Mn)", "starting_structure": "a calculated one from the Materials Project"}, "ground_state": {"method": "r²SCAN+U", "program": "our DFT code", "energy_above_hull_meV_per_atom": 0, "magnetic_order": "ferrimagnetic", "kind_of_order_is_decided_in_this_method": false}, "notes_on_the_results": {"notes": ["Within 1.5 eV of the Fermi level the density of states, per eV and atom and averaged over about 0.1 eV, is highest (0.57) at +0.75 eV. It stays above half of that from +0.28 to +0.97 eV. Within 1.5 eV of the Fermi level it is lowest (0.049) at the upper end of that range.", "The remaining notes are on the crystal's structure and ground state.", "The magnetic order is undecided, since the lowest states are too close to rank with confidence.", "The gap depends on the order: in r²SCAN+U and on the same k-points, another state, with opposed spins and no net moment, has a gap of 0.36 eV.", "The electrons with a U may settle in several states, and this is the lowest that a search found in this cell.", "The crystal comes out as a metal with its U, which suits insulators: a U favours moments, and an order of charges or orbitals that would open a gap can be missed."]}, "run_times": {"this_property": ["Our DFT code, r²SCAN+U single point with density of states, 2 runs (20 atoms, 245 k-points, 1,296-point k-mesh for the density of states, spin-polarised): 1.9 to 2.5 min each on 16 vCPUs (AMD EPYC).", "Of these, the runs added for the analysis of the shells (methods run: r²SCAN+U) used 31 vCPU-minutes.", "Of these, the runs added for the analysis of the Fermi level (methods run: r²SCAN+U) used 41 vCPU-minutes.", "A calculation may also rest on runs that weren't added for it."]}}